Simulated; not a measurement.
{"material": "TiZn₂ on GaN(000-1)", "family": "contacts to nitride semiconductors", "design": {"semiconductor": "GaN", "face": "(000-1)", "contact": "TiZn2"}, "name": "TiZn₂ on GaN(000-1)", "semiconductor": "GaN", "semiconductor_face": "(000-1)", "contact": "TiZn2", "contact_structure": "relaxed from COD 1527930", "contact_space_group": "P6_3/mmc", "spin": "none, so any magnetic order is left out", "terminating_element": null, "segregated_element": null, "method": "Periodic cells of alternating semiconductor and contact, each with two interfaces and its own orientation of the contact, which takes the strain. The learned potential PET-MAD chose each cell's endings and arrangement. Our DFT code then relaxed all but the semiconductor's middle in r²SCAN (PAW, 480 eV). A barrier joins r²SCAN's Fermi level to the bulk's HSE06 band edges through the electrostatic potential in that middle, with spin–orbit coupling in the valence edge. It is the named face's, and the interface energy is the mean of that face's and the opposite one's. The interface energy is against the bulk semiconductor and the strained contact, whose strain energy is the learned potential's, at the chemical potentials given, which are in the middle of any range that is left free, and against the pure element for any added atoms. That with no reservoir has each cell at the potentials that favour it least, of those that the two crystals allow. A relaxation has settled once its forces are under 0.12 eV/Å and the next step promises under 0.03 eV, or once they are under 0.35 eV/Å and two steps have gained under 0.03 eV.", "check_against_measurements": {"summary": "This method failed its comparison with measurements on such contacts. Against published electron barriers of 13 contacts on GaN and AlN, it was 1.16 eV off (root mean square), though studies of n-type and p-type layers differ by more than that among themselves. Within one study, the difference between two contacts was 1.00 eV off, which is worse than the 0.42 eV of predicting none. AlGaN₂, BN, most compounds and interface energies are unchecked. That comparison came before the search was made to favour stoichiometric faces, and a rerun of most of its cases was still worse than predicting none. The calculated gaps of GaN and AlN are 3.15 and 5.61 eV, against a measured 3.43 (Liu et al., MRS Proceedings) and 6.02 (Physical Review B 82, 075208, 2010). So these values are this method's, and aren't known to be a real contact's.", "properties": {}}, "notes": ["with one cell, the barrier is that of the arrangement found, and another search could give a different one", "on this polar face the barrier is rough, as the potential's slope in the semiconductor's middle is followed in a straight line to the face", "every interface is clean and at 0 K; the search lets the outer 3 to 4 Å of each crystal mix, which for a reactive metal can take up most or all of the contact, as that may be only 11 Å thick", "the search is short and can miss the lowest arrangement, and the barriers have no image lowering or band bending", "the k-mesh is shifted to leave out the zone's centre, so states at a band's very edge aren't sampled; a negative barrier means that the Fermi level lies in the band, and its size is rough", "VASP supplied the band edges' small steps from the k-mesh to the true extrema, and the spin–orbit shift", "in choosing the cells, any more or less N than a stoichiometric face has was priced at whichever end of the semiconductor's range of chemical potentials favours it least", "the search could add or remove outer atoms, so the element that meets the contact needn't be the one that usually ends this face"], "caution": "Some of these results are doubtful; see the notes after them.", "electron_barrier_eV": 0.47, "hole_barrier_eV": 2.68, "hse06_band_gap_eV": 3.15, "interface_energy_J_per_m2": 0.44, "interface_energy_with_no_reservoir_J_per_m2": 1.25, "values_are": "means over the cells", "cells_without_a_result": 0, "barrier_standard_error_eV": 0.27, "barrier_standard_error_is": "from the 0.27 eV by which such a contact's cells usually scatter", "chemical_potentials_against_the_elements_eV": {"Ga": -0.65, "N": -0.65, "Ti": -0.33, "Zn": -0.17}, "cells": [{"contact_face": "(0001)", "contact_strains_percent": [-2.8, -2.8], "area_angstrom2": 61.6, "formula": "Ga55N63Ti21Zn36", "electron_barrier_eV": 0.47, "hole_barrier_eV": 2.68, "interface_energy_J_per_m2": 0.44, "rough_electron_barrier_at_the_opposite_face_eV": 1.23, "depth_of_the_deepest_atom_whose_bonding_differs_from_the_bulks_angstrom": 5.2, "k_mesh": [4, 4, 1], "largest_force_eV_per_angstrom": 0.13, "relaxation_settled": true, "thickest_mixed_layer_angstrom": 1.0, "contact_atoms": 57, "contact_atoms_over_3.6_angstrom_from_the_semiconductors": 29, "structure_from_the_learned_potential": {"lattice_angstrom": [[6.377, 5.523, 0.0], [-7.971, 2.761, 0.0], [1.017, -1.447, 35.705]], "species": ["Zn", "Zn", "Zn", "Zn", "Zn", "Zn", "Zn", "Zn", "Zn", "Zn", "Zn", "Zn", "Ti", "Ti", "Ti", "N", "N", "N", "Ti", "N", "Ti", "N", "N", "N", "Ti", "Ga", "N", "Ga", "Ga", "N", "Ga", "N", "N", "Ga", "N", "N", "N", "Ga", "Ga", "Ga", "Ga", "Ga", "Ga", "Ga", "Ga", "Ga", "N", "N", "N", "N", "N", "N", "N", "Ga", "Ga", "Ga", "Ga", "Ga", "Ga", "Ga", "N", "N", "N", "N", "N", "N", "N", "Ga", "Ga", "Ga", "Ga", "Ga", "Ga", "Ga", "N", "N", "N", "N", "N", "N", "N", "Ga", "Ga", "Ga", "Ga", "Ga", "Ga", "Ga", "N", "N", "N", "N", "N", "N", "N", "Ga", "Ga", "Ga", "Ga", "Ga", "Ga", "Ga", "N", "N", "N", "N", "N", "N", "N", "Ga", "Ga", "Ga", "Ga", "Ga", "Ga", "Ga", "N", "N", "N", "N", "N", "N", "N", "Ga", "Ga", "Ga", "Ga", "Ga", "Ga", "N", "N", "N", "N", "N", "N", "N", "Ti", "Ti", "Ti", "Zn", "Zn", "Zn", "Zn", "Zn", "Zn", "Zn", "Zn", "Zn", "Ti", "Ti", "Ti", "Zn", "Zn", "Zn", "Ti", "Ti", "Ti", "Zn", "Zn", "Zn", "Zn", "Zn", "Zn", "Zn", "Zn", "Zn", "Ti", "Ti", "Ti", "Zn", "Zn", "Zn", "Ti", "Ti", "Ti"], "cartesian_positions_angstrom": [[0.513, 5.104, -14.048], [-3.476, 6.509, -13.957], [5.279, 6.027, -13.735], [-0.139, 2.822, -13.876], [1.39, 7.481, -13.798], [-1.844, 4.628, -13.856], [-4.269, 4.263, -13.443], [-6.62, 3.733, -13.619], [2.901, 5.467, -13.602], [-1.161, 6.942, -12.862], [-2.11, 2.505, -12.398], [0.848, 5.969, -11.765], [1.772, 3.154, -11.545], [-3.298, 5.928, -11.281], [-4.491, 3.288, -10.93], [0.311, 4.139, -11.018], [-1.548, 6.679, -10.882], [-1.542, 1.396, -10.491], [-1.469, 8.668, -10.626], [-6.143, 4.2, -10.431], [3.36, 5.916, -10.992], [3.256, 4.048, -10.318], [1.905, 6.977, -10.353], [-2.992, 4.303, -10.155], [-1.035, 4.962, -10.072], [-1.619, 1.32, -8.437], [0.028, 0.35, -8.641], [1.611, 6.728, -8.44], [-6.296, 4.079, -8.392], [3.197, 5.809, -7.676], [3.246, 3.949, -8.268], [-1.56, 3.035, -7.569], [-0.105, 5.805, -8.618], [-3.169, 3.994, -8.14], [-4.812, 2.996, -7.647], [-3.154, 5.812, -7.506], [1.644, 3.032, -7.539], [-1.48, 6.942, -7.649], [0.064, 4.18, -7.525], [-4.8, 2.795, -5.602], [-3.202, 5.574, -5.515], [-1.604, 2.762, -5.522], [-0.009, 5.498, -5.46], [0.055, -0.103, -5.51], [1.638, 2.768, -5.517], [3.192, 5.595, -5.613], [-6.367, 3.69, -4.913], [3.184, 3.751, -4.914], [-3.204, 3.699, -4.937], [-1.606, 6.368, -4.77], [-1.563, 0.908, -4.948], [0.014, 3.604, -4.842], [1.597, 6.484, -4.928], [-6.377, 3.682, -2.917], [3.188, 3.682, -2.917], [-3.188, 3.682, -2.917], [-1.594, 6.443, -2.917], [-1.594, 0.92, -2.917], [0.0, 3.682, -2.917], [1.594, 6.443, -2.917], [-4.783, 2.761, -2.277], [-3.188, 5.522, -2.277], [-1.594, 2.761, -2.277], [0.0, 5.522, -2.277], [0.0, 0.0, -2.277], [1.594, 2.761, -2.277], [3.188, 5.522, -2.277], [-4.783, 2.761, -0.32], [-3.188, 5.522, -0.32], [-1.594, 2.761, -0.32], [0.0, 5.522, -0.32], [0.0, 0.0, -0.32], [1.594, 2.761, -0.32], [3.188, 5.522, -0.32], [-6.377, 3.682, 0.32], [3.188, 3.682, 0.32], [-3.188, 3.682, 0.32], [-1.594, 6.443, 0.32], [-1.594, 0.92, 0.32], [0.0, 3.682, 0.32], [1.594, 6.443, 0.32], [-6.377, 3.682, 2.277], [3.188, 3.682, 2.277], [-3.188, 3.682, 2.277], [-1.594, 6.443, 2.277], [-1.594, 0.92, 2.277], [0.0, 3.682, 2.277], [1.594, 6.443, 2.277], [-4.783, 2.761, 2.917], [-3.188, 5.522, 2.917], [-1.594, 2.761, 2.917], [0.0, 5.522, 2.917], [0.0, 0.0, 2.917], [1.594, 2.761, 2.917], [3.188, 5.522, 2.917], [-4.779, 2.773, 4.858], [-3.195, 5.523, 4.859], [-1.608, 2.746, 4.862], [-0.0, 5.525, 4.861], [-0.008, 0.025, 4.862], [1.6, 2.759, 4.859], [3.214, 5.521, 4.864], [-6.375, 3.683, 5.527], [3.186, 3.683, 5.536], [-3.187, 3.687, 5.528], [-1.608, 6.464, 5.472], [-1.594, 0.922, 5.583], [-0.009, 3.663, 5.472], [1.618, 6.447, 5.47], [1.656, 6.448, 7.383], [-0.036, 3.626, 7.389], [-1.631, 6.509, 7.389], [-6.385, 3.676, 7.474], [-3.174, 3.688, 7.475], [3.179, 3.681, 7.482], [-1.585, 0.93, 7.573], [-0.002, 5.526, 7.824], [3.172, 5.506, 8.21], [-4.779, 2.742, 8.093], [-3.169, 5.541, 8.112], [1.567, 2.771, 8.114], [-1.605, 2.79, 8.191], [-7.944, 2.763, 8.193], [-0.005, 5.527, 9.641], [-4.816, 2.643, 10.009], [-3.046, 5.558, 10.039], [1.477, 2.844, 10.04], [-1.643, 2.792, 10.212], [-7.925, 2.785, 10.216], [-1.625, 0.908, 10.61], [-1.422, 6.393, 10.704], [-0.047, 3.856, 10.702], [1.472, 6.34, 10.687], [-6.283, 3.777, 10.774], [-3.326, 3.719, 10.771], [3.229, 3.537, 10.796], [3.201, 5.465, 10.254], [-4.783, 4.553, 11.857], [-0.039, 5.5, 12.033], [-3.206, 2.693, 13.679], [0.751, 1.343, 13.686], [1.566, 3.618, 13.708], [3.972, 4.111, 13.667], [-2.424, 5.033, 13.712], [-5.586, 2.269, 13.707], [-1.623, 7.315, 13.764], [2.351, 5.941, 13.748], [-0.813, 3.184, 13.755], [-4.801, 4.556, 15.078], [-0.024, 5.481, 15.091], [-1.623, 0.876, 15.165], [2.63, 4.531, 15.79], [-2.169, 3.653, 15.792], [-6.909, 2.735, 15.796], [0.507, 2.713, 16.296], [-4.271, 1.794, 16.297], [-2.683, 6.402, 16.292], [-3.518, 4.11, 17.814], [-0.322, 0.431, 17.824], [1.274, 5.03, 17.806], [-5.837, 3.664, 17.822], [3.732, 5.509, 17.794], [-1.062, 4.583, 17.804], [2.909, 3.14, 17.824], [-1.876, 2.218, 17.807], [-0.278, 6.824, 17.791], [0.506, 2.712, 19.323], [-4.275, 1.796, 19.391], [-2.685, 6.398, 19.346], [2.732, 4.616, 19.846], [-2.196, 3.57, 19.851], [-6.921, 2.681, 19.859], [-4.822, 4.534, 20.41], [-1.572, 0.881, 20.483], [-0.04, 5.5, 20.255]]}, "structure_relaxed_in_r2scan": {"lattice_angstrom": [[6.377, 5.523, 0.0], [-7.971, 2.761, 0.0], [1.011, -1.51, 35.696]], "species": ["Zn", "Zn", "Zn", "Zn", "Zn", "Zn", "Zn", "Zn", "Zn", "Zn", "Zn", "Zn", "Ti", "Ti", "Ti", "N", "N", "N", "Ti", "N", "Ti", "N", "N", "N", "Ti", "Ga", "N", "Ga", "Ga", "N", "Ga", "N", "N", "Ga", "N", "N", "N", "Ga", "Ga", "Ga", "Ga", "Ga", "Ga", "Ga", "Ga", "Ga", "N", "N", "N", "N", "N", "N", "N", "Ga", "Ga", "Ga", "Ga", "Ga", "Ga", "Ga", "N", "N", "N", "N", "N", "N", "N", "Ga", "Ga", "Ga", "Ga", "Ga", "Ga", "Ga", "N", "N", "N", "N", "N", "N", "N", "Ga", "Ga", "Ga", "Ga", "Ga", "Ga", "Ga", "N", "N", "N", "N", "N", "N", "N", "Ga", "Ga", "Ga", "Ga", "Ga", "Ga", "Ga", "N", "N", "N", "N", "N", "N", "N", "Ga", "Ga", "Ga", "Ga", "Ga", "Ga", "Ga", "N", "N", "N", "N", "N", "N", "N", "Ga", "Ga", "Ga", "Ga", "Ga", "Ga", "N", "N", "N", "N", "N", "N", "N", "Ti", "Ti", "Ti", "Zn", "Zn", "Zn", "Zn", "Zn", "Zn", "Zn", "Zn", "Zn", "Ti", "Ti", "Ti", "Zn", "Zn", "Zn", "Ti", "Ti", "Ti", "Zn", "Zn", "Zn", "Zn", "Zn", "Zn", "Zn", "Zn", "Zn", "Ti", "Ti", "Ti", "Zn", "Zn", "Zn", "Ti", "Ti", "Ti"], "cartesian_positions_angstrom": [[0.499, 5.194, -14.043], [-3.476, 6.581, -13.966], [5.301, 6.078, -13.712], [-0.126, 2.896, -13.83], [1.422, 7.558, -13.739], [-1.859, 4.683, -13.846], [-4.274, 4.357, -13.389], [-6.597, 3.791, -13.65], [2.904, 5.542, -13.605], [-1.152, 6.988, -12.898], [-2.146, 2.503, -12.406], [0.816, 6.027, -11.731], [1.773, 3.14, -11.502], [-3.308, 5.972, -11.295], [-4.505, 3.34, -10.929], [0.316, 4.166, -11.066], [-1.476, 6.67, -10.948], [-1.578, 1.426, -10.512], [-1.518, 8.668, -10.668], [-6.174, 4.208, -10.431], [3.327, 5.92, -10.98], [3.255, 4.07, -10.288], [1.893, 7.008, -10.334], [-2.999, 4.334, -10.139], [-1.041, 4.978, -10.083], [-1.638, 1.327, -8.448], [-0.006, 0.333, -8.716], [1.576, 6.733, -8.432], [-6.328, 4.061, -8.397], [3.178, 5.818, -7.672], [3.218, 3.95, -8.258], [-1.574, 3.026, -7.538], [-0.168, 5.836, -8.621], [-3.165, 4.004, -8.149], [-4.819, 3.011, -7.639], [-3.178, 5.823, -7.494], [1.616, 3.024, -7.544], [-1.526, 6.976, -7.66], [0.04, 4.208, -7.515], [-4.805, 2.801, -5.602], [-3.198, 5.58, -5.511], [-1.603, 2.761, -5.516], [0.007, 5.472, -5.469], [0.052, -0.096, -5.534], [1.623, 2.775, -5.521], [3.187, 5.599, -5.614], [-6.365, 3.696, -4.896], [3.18, 3.75, -4.903], [-3.207, 3.702, -4.922], [-1.591, 6.366, -4.774], [-1.573, 0.906, -4.926], [0.008, 3.586, -4.805], [1.601, 6.487, -4.908], [-6.377, 3.682, -2.917], [3.188, 3.682, -2.917], [-3.188, 3.682, -2.917], [-1.594, 6.443, -2.917], [-1.594, 0.92, -2.917], [0.0, 3.682, -2.917], [1.594, 6.443, -2.917], [-4.783, 2.761, -2.277], [-3.188, 5.522, -2.277], [-1.594, 2.761, -2.277], [0.0, 5.522, -2.277], [0.0, 0.0, -2.277], [1.594, 2.761, -2.277], [3.188, 5.522, -2.277], [-4.783, 2.761, -0.32], [-3.188, 5.522, -0.32], [-1.594, 2.761, -0.32], [0.0, 5.522, -0.32], [0.0, 0.0, -0.32], [1.594, 2.761, -0.32], [3.188, 5.522, -0.32], [-6.377, 3.682, 0.32], [3.188, 3.682, 0.32], [-3.188, 3.682, 0.32], [-1.594, 6.443, 0.32], [-1.594, 0.92, 0.32], [0.0, 3.682, 0.32], [1.594, 6.443, 0.32], [-6.377, 3.682, 2.277], [3.188, 3.682, 2.277], [-3.188, 3.682, 2.277], [-1.594, 6.443, 2.277], [-1.594, 0.92, 2.277], [0.0, 3.682, 2.277], [1.594, 6.443, 2.277], [-4.783, 2.761, 2.917], [-3.188, 5.522, 2.917], [-1.594, 2.761, 2.917], [0.0, 5.522, 2.917], [0.0, 0.0, 2.917], [1.594, 2.761, 2.917], [3.188, 5.522, 2.917], [-4.78, 2.767, 4.864], [-3.195, 5.521, 4.865], [-1.607, 2.741, 4.87], [-0.0, 5.52, 4.867], [-0.01, 0.02, 4.869], [1.6, 2.756, 4.864], [3.212, 5.518, 4.869], [-6.376, 3.68, 5.52], [3.186, 3.681, 5.53], [-3.187, 3.684, 5.52], [-1.605, 6.458, 5.472], [-1.595, 0.918, 5.58], [-0.008, 3.662, 5.473], [1.616, 6.442, 5.472], [1.655, 6.435, 7.399], [-0.035, 3.626, 7.402], [-1.622, 6.498, 7.401], [-6.387, 3.67, 7.476], [-3.172, 3.68, 7.475], [3.182, 3.681, 7.488], [-1.593, 0.918, 7.595], [0.001, 5.519, 7.847], [3.168, 5.495, 8.21], [-4.779, 2.74, 8.075], [-3.169, 5.531, 8.097], [1.572, 2.763, 8.1], [-1.604, 2.785, 8.183], [-7.942, 2.754, 8.184], [-0.001, 5.524, 9.677], [-4.804, 2.649, 10.001], [-3.052, 5.55, 10.036], [1.487, 2.834, 10.038], [-1.628, 2.793, 10.235], [-7.924, 2.763, 10.238], [-1.632, 0.897, 10.563], [-1.432, 6.383, 10.699], [-0.033, 3.844, 10.696], [1.49, 6.35, 10.651], [-6.284, 3.767, 10.762], [-3.318, 3.707, 10.761], [3.237, 3.533, 10.768], [3.192, 5.462, 10.297], [-4.786, 4.545, 11.876], [-0.046, 5.481, 12.12], [-3.196, 2.713, 13.658], [0.76, 1.333, 13.647], [1.557, 3.631, 13.723], [3.955, 4.128, 13.61], [-2.423, 5.044, 13.716], [-5.585, 2.258, 13.728], [-1.626, 7.319, 13.715], [2.362, 5.954, 13.694], [-0.806, 3.18, 13.715], [-4.808, 4.569, 14.977], [-0.023, 5.49, 15.036], [-1.617, 0.879, 15.054], [2.634, 4.554, 15.774], [-2.158, 3.66, 15.775], [-6.918, 2.743, 15.784], [0.516, 2.727, 16.274], [-4.27, 1.811, 16.256], [-2.68, 6.41, 16.269], [-3.515, 4.114, 17.807], [-0.321, 0.439, 17.811], [1.281, 5.036, 17.809], [-5.837, 3.675, 17.825], [3.732, 5.519, 17.775], [-1.06, 4.584, 17.792], [2.909, 3.155, 17.83], [-1.876, 2.226, 17.784], [-0.275, 6.834, 17.782], [0.506, 2.704, 19.337], [-4.262, 1.804, 19.41], [-2.696, 6.409, 19.329], [2.741, 4.649, 19.855], [-2.206, 3.568, 19.848], [-6.918, 2.69, 19.865], [-4.826, 4.556, 20.387], [-1.542, 0.901, 20.481], [-0.055, 5.51, 20.202]]}}], "notes_on_the_results": {"notes": ["in cell 1 one or more of the contact's atoms have at least four N neighbours, as in their nitride, which the mixed layer's thickness can miss; the barrier is that of this reacted interface", "in cell 1 the two interfaces together hold much more N than the semiconductor's formula gives, as the search could add and remove atoms; a real contact with less N to draw on could have another barrier", "the search could add or remove atoms at the chemical potentials given, as if from a reservoir, and the interface energy includes what that gained; had the two crystals been their only source, with pure elements left over, the same cells would give 1.25 J/m², or less if those elements reacted in turn"]}, "run_times": ["structure search with the learned potential PET-MAD (175 atoms): 863 s on 16 vCPUs (AMD EPYC).", "r²SCAN relaxation in our DFT code (175 atoms): 516 s on 16 vCPUs (Intel Xeon).", "r²SCAN single point in our DFT code (175 atoms): 3,186 s on 16 vCPUs (Intel Xeon)."]}